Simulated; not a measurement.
{"material": "P4₂/mnm TaO₂(110) on Fd-3m LaRh₂(111)", "family": "joints between two conductors", "design": {"substrate": "LaRh2", "film": "TaO2", "fit": 1}, "method": "One abrupt interface between two stoichiometric slabs in vacuum, at 0 K, with the film strained to the substrate. Indices are on the axes of each space group's standard setting. Each crystal was relaxed beforehand in r²SCAN+rVV10 in VASP. The learned potential PET-MAD ranked its faces and endings, and with D3 chose the arrangement, and but for magnetic metals and some other magnets set the film's thinning and inner displacements and each slab's far face, which DFT holds as they are. r²SCAN+rVV10 in our DFT code (PAW, 480 eV, dipole correction) relaxed up to 6 Å on each side of the interface, and the same atoms of each slab alone, for up to three pairs of endings. The values are those of the pair with the highest work of separation less the cost of its two cuts, which is the potential's less what the bare slabs gain in DFT.", "check_against_measurements": {"summary": "The works were compared with published values for 30 pairs. The 6 pairs of solid elements, whose values rest on estimated surface energies, were 0.27 J/m² off (root mean square), but the 24 of a metal on a carbide, nitride or boride, mostly measured as liquid drops and then raised by 28% (the median by which the solid metals' calculated surface energies exceed their liquids' measured surface tensions), were 1.3 J/m² too high on average, and their differences hardly beat predicting none (1.15 against 1.26 J/m²). The work functions of 41 faces, nearly all of elements, were 0.31 eV off, and 0.11 eV too low on average. Works between other compounds, and the distance, are unchecked. About a fifth of the library was added after this comparison: most of its magnets, ordered alloys and semimetals, every crystal of over 24 atoms, and those with Pr, Nd or a noble gas.", "properties": {"work of separation": {"bar": "missed, with an error in a change of 1.18 J/m², against a bar of 0.45 and 1.44 for predicting no change", "least_change_taken_as_resolved": "1.45 J/m²"}, "contact potential": {"bar": "missed, with an error in a change of 0.41 eV, against a bar of 0.30 and 0.82 for predicting no change", "least_change_taken_as_resolved": "0.45 eV"}}}, "warnings": ["Nothing tests how far the two crystals would react in time, or whether this interface could be grown. Other faces, endings or oxygen contents can give very different values."], "caution": "Some of these results are doubtful; see the notes after them.", "substrate": {"formula": "LaRh2", "space_group": "Fd-3m", "lattice_lengths_A": [7.628, 7.628, 7.628], "face": "(111)", "cells_in_the_ending": 1, "outer_planes_before_relaxing": "Rh, La at 0.6 Å, Rh₃ at 2.2 Å", "on_the_relaxed_bare_face": "each element's outermost atom lies at a depth of 0.0 Å for Rh and 0.2 Å for La", "bare_work_function_eV": 3.22}, "film": {"formula": "TaO2", "space_group": "P4_2/mnm", "lattice_lengths_A": [4.948, 4.948, 2.853], "face": "(110)", "cells_in_the_ending": 1, "outer_planes_before_relaxing": "O, Ta₂O₂ at 1.5 Å", "on_the_relaxed_bare_face": "each element's outermost atom lies at a depth of 0.0 Å for O and 1.1 Å for Ta", "note": "The lattice lengths are the unstrained crystal's, and the bare levels the strained film's.", "bare_work_function_eV": 4.19}, "fit": "5 cells of TaO₂(110) on 4 of LaRh₂(111), with [1-1-2] along [1-21], in 100.8 Å² and 192 atoms; the film is strained by +3.5% and −2.4% in the plane and +0.1% along its normal", "values": {"work_of_separation_J_per_m2": 2.29, "shortest_distance_across_A": 2.18, "contact_potential_eV": 0.97}, "standard_errors": {}, "definitions": {"work_of_separation_J_per_m2": "The energy to part the interface into two relaxed slabs, with the film still strained.", "shortest_distance_across_A": "The shortest distance between an atom of the substrate and one of the film.", "contact_potential_eV": "The film's work function less the substrate's, on the bare faces that join."}, "search": ["the learned potential PET-MAD, with D3's dispersion, relaxed 32 placings of 2 pairs of endings, and has a work of separation of 2.12 J/m² for this one", "LaRh₂ ends, before relaxing and in one cell of its face, in Rh, La at 0.6 Å, Rh₃ at 2.2 Å", "TaO₂ ends, before relaxing and in one cell of its face, in O, Ta₂O₂ at 1.5 Å"], "other_endings": ["in the same DFT with LaRh₂ ending in La, Rh₃ at 1.7 Å, which ranks 0.84 J/m² behind: contact potential +2.07 eV and work of separation 1.48 J/m², with a bare work function of 2.12 eV for LaRh₂ and O–La nearest across (its joined cell's furthest atom, of O, moved 1.83 Å; less sure, for a rearranged joined cell and a rearranged bare slab)"], "bonding": "shortest distance across 2.18 Å (O–Rh, the film's atom first); contacts within 1.17 times their covalent radii and 0.7 Å of both atoms' shortest: O–Rh 2.0 per nm² at 2.18–2.32 Å, O–La 9.9 per nm² at 2.31–2.82 Å, Ta–Rh 6.9 per nm² at 2.48–2.91 Å", "structure": {"cell_A": [[0.0, 9.342, 0.0], [-10.788, 0.0, 0.0], [0.0, 0.0, 40.32]], "symbols": "La Rh Rh Rh La Rh La Rh Rh Rh La Rh La Rh Rh Rh La Rh La Rh Rh Rh La Rh La Rh Rh Rh La Rh La Rh Rh Rh La Rh La Rh Rh Rh La Rh La Rh Rh Rh La Rh La Rh Rh Rh La Rh La Rh Rh Rh La Rh La Rh Rh Rh La Rh La Rh Rh Rh La Rh O Ta Ta O O O O Ta Ta O O O O Ta Ta O O O O Ta Ta O O O O Ta Ta O O O O Ta Ta O O O O Ta Ta O O O O Ta Ta O O O O Ta Ta O O O O Ta Ta O O O O Ta Ta O O O O Ta Ta O O O O Ta Ta O O O O Ta Ta O O O O Ta Ta O O O O Ta Ta O O O O Ta Ta O O O O Ta Ta O O O O Ta Ta O O O O Ta Ta O O O", "substrate_atoms": 72, "positions_from_the_learned_potential_A": [[-5.39, 3.12, 6.76], [-1.32, 0.77, 8.21], [-4.06, 0.76, 8.2], [-2.69, 3.14, 8.21], [-5.39, 3.11, 9.95], [-2.7, 1.55, 10.33], [-5.4, 9.34, 10.95], [-4.05, 2.34, 12.59], [-6.74, 2.34, 12.59], [-2.7, 0.0, 12.59], [-5.39, 0.01, 14.24], [-5.38, 3.13, 14.81], [-2.7, 1.6, 15.4], [-6.73, 4.01, 16.87], [-4.04, 3.96, 17.04], [-5.5, 1.65, 17.09], [-3.16, 1.72, 18.83], [-8.38, 8.11, 19.3], [-8.08, 7.79, 6.76], [-4.02, 5.44, 8.21], [-6.75, 5.43, 8.2], [-5.39, 7.81, 8.21], [-8.09, 7.78, 9.95], [-5.39, 6.22, 10.33], [-8.09, 4.67, 10.95], [-6.74, 7.01, 12.59], [-9.44, 7.01, 12.59], [-5.39, 4.67, 12.59], [-8.11, 4.66, 14.2], [-8.1, 7.77, 14.79], [-5.42, 6.24, 15.45], [-9.44, 8.57, 17.02], [-6.75, 8.58, 17.0], [-8.05, 6.25, 16.98], [-4.53, 6.82, 18.81], [-10.76, 8.99, 19.13], [-10.78, 3.12, 6.76], [-6.71, 0.77, 8.21], [-9.45, 0.76, 8.2], [-8.08, 3.14, 8.21], [-0.0, 3.11, 9.95], [-8.09, 1.55, 10.33], [-0.0, 9.34, 10.95], [-9.44, 2.34, 12.59], [-1.35, 2.34, 12.59], [-8.09, 0.0, 12.59], [-0.02, 0.03, 14.26], [-0.05, 3.09, 14.77], [-8.06, 1.5, 15.43], [-1.36, 3.86, 17.03], [-9.38, 3.88, 16.8], [-0.05, 1.54, 16.92], [-8.42, 2.01, 18.86], [-2.54, 4.76, 19.32], [-2.69, 7.79, 6.76], [-9.41, 5.44, 8.21], [-1.36, 5.43, 8.2], [-10.78, 7.81, 8.21], [-2.7, 7.78, 9.95], [-10.79, 6.22, 10.33], [-2.7, 4.67, 10.95], [-1.35, 7.01, 12.59], [-4.05, 7.01, 12.59], [0.0, 4.67, 12.59], [-2.7, 4.7, 14.27], [-2.68, 7.81, 14.79], [-10.79, 6.29, 15.46], [-4.06, 8.73, 16.88], [-1.39, 8.56, 17.07], [-2.57, 6.22, 16.96], [-10.28, 5.44, 18.87], [-6.19, 0.44, 19.35], [-7.98, 9.3, 33.56], [-10.13, 2.76, 32.0], [-9.05, 8.35, 32.31], [-10.31, 0.7, 32.42], [-1.32, 2.93, 32.44], [-7.97, 9.29, 30.82], [-10.15, 2.77, 30.15], [-7.98, 9.3, 28.69], [-0.43, 1.83, 28.61], [-1.62, 3.46, 28.73], [-10.04, 0.2, 28.74], [-10.14, 2.76, 27.16], [-7.98, 9.3, 26.66], [-10.16, 2.74, 25.19], [-9.07, 8.25, 25.13], [-10.24, 0.6, 25.17], [-1.43, 2.97, 25.2], [-7.98, 9.3, 23.74], [-10.13, 2.85, 23.25], [-7.93, 9.29, 21.67], [-0.32, 2.01, 21.7], [-1.67, 3.4, 21.9], [-9.99, 0.34, 21.81], [-10.28, 2.97, 20.15], [-5.83, 1.83, 33.56], [-7.97, 4.62, 32.0], [-6.89, 0.88, 32.31], [-8.16, 2.57, 32.42], [-9.95, 4.8, 32.44], [-5.82, 1.82, 30.82], [-7.99, 4.64, 30.15], [-5.83, 1.83, 28.69], [-9.06, 3.7, 28.61], [-10.25, 5.33, 28.73], [-7.88, 2.07, 28.74], [-7.98, 4.63, 27.16], [-5.83, 1.83, 26.66], [-8.06, 4.55, 25.16], [-6.84, 0.97, 25.13], [-8.1, 2.52, 25.2], [-10.03, 4.91, 25.2], [-5.85, 1.85, 23.59], [-8.0, 4.57, 23.16], [-5.88, 1.69, 21.47], [-9.18, 3.74, 21.69], [-10.33, 5.5, 21.46], [-7.92, 2.14, 21.55], [-8.07, 4.61, 20.16], [-10.14, 7.43, 33.56], [-1.5, 0.89, 32.0], [-0.42, 6.48, 32.31], [-1.68, 8.18, 32.42], [-3.48, 1.06, 32.44], [-10.13, 7.42, 30.82], [-1.52, 0.9, 30.15], [-10.14, 7.44, 28.69], [-2.59, 9.3, 28.61], [-3.77, 1.59, 28.73], [-1.41, 7.67, 28.74], [-1.51, 0.89, 27.16], [-10.14, 7.43, 26.66], [-1.43, 0.95, 25.12], [-0.38, 6.61, 25.11], [-1.66, 8.2, 25.17], [-3.51, 1.13, 25.19], [-10.11, 7.45, 23.57], [-1.5, 0.92, 23.1], [-9.99, 7.65, 21.46], [-2.36, 9.12, 21.65], [-3.84, 1.79, 21.37], [-1.29, 7.55, 21.74], [-1.42, 0.87, 20.36], [-1.51, 5.56, 33.56], [-3.66, 8.36, 32.0], [-2.58, 4.62, 32.31], [-3.84, 6.31, 32.42], [-5.64, 8.54, 32.44], [-1.5, 5.56, 30.82], [-3.67, 8.37, 30.15], [-1.51, 5.57, 28.69], [-4.75, 7.43, 28.61], [-5.93, 9.06, 28.73], [-3.57, 5.81, 28.74], [-3.67, 8.37, 27.16], [-1.51, 5.56, 26.66], [-3.76, 8.3, 25.15], [-2.62, 4.58, 25.18], [-3.73, 6.22, 25.28], [-5.78, 8.65, 25.26], [-1.48, 5.49, 23.78], [-3.47, 8.63, 23.22], [-1.63, 5.48, 21.64], [-4.8, 7.44, 22.29], [-5.88, 9.03, 22.09], [-3.53, 5.94, 22.09], [-3.73, 8.34, 20.64], [-3.67, 3.7, 33.56], [-5.82, 6.49, 32.0], [-4.74, 2.75, 32.31], [-6.0, 4.44, 32.42], [-7.79, 6.67, 32.44], [-3.66, 3.69, 30.82], [-5.83, 6.51, 30.15], [-3.67, 3.7, 28.69], [-6.91, 5.57, 28.61], [-8.09, 7.2, 28.73], [-5.72, 3.94, 28.74], [-5.83, 6.5, 27.16], [-3.67, 3.7, 26.66], [-5.74, 6.57, 25.13], [-4.77, 2.73, 25.12], [-6.0, 4.4, 25.21], [-7.82, 6.63, 25.19], [-3.68, 3.76, 23.67], [-6.0, 6.18, 23.22], [-3.65, 3.83, 21.62], [-7.01, 5.39, 21.6], [-8.07, 7.08, 21.71], [-5.7, 3.79, 21.44], [-5.73, 6.5, 20.72]], "relaxed_positions_A": [[-5.39, 3.12, 6.76], [-1.32, 0.77, 8.21], [-4.06, 0.76, 8.2], [-2.69, 3.14, 8.21], [-5.39, 3.11, 9.95], [-2.7, 1.55, 10.33], [-5.4, 9.34, 10.95], [-4.05, 2.34, 12.59], [-6.74, 2.34, 12.59], [-2.7, 0.0, 12.59], [-5.37, 0.01, 14.21], [-5.38, 3.12, 14.79], [-2.69, 1.59, 15.4], [-6.7, 4.04, 16.85], [-4.02, 3.94, 16.98], [-5.55, 1.66, 17.02], [-3.23, 1.72, 18.81], [-8.47, 7.98, 19.44], [-8.08, 7.79, 6.76], [-4.02, 5.44, 8.21], [-6.75, 5.43, 8.2], [-5.39, 7.81, 8.21], [-8.09, 7.78, 9.95], [-5.39, 6.22, 10.33], [-8.09, 4.67, 10.95], [-6.74, 7.01, 12.59], [-9.44, 7.01, 12.59], [-5.39, 4.67, 12.59], [-8.08, 4.66, 14.17], [-8.12, 7.79, 14.83], [-5.42, 6.25, 15.45], [-9.43, 8.55, 17.13], [-6.75, 8.59, 17.01], [-8.05, 6.26, 17.01], [-4.44, 6.86, 18.77], [-10.87, 9.01, 19.23], [-10.78, 3.12, 6.76], [-6.71, 0.77, 8.21], [-9.45, 0.76, 8.2], [-8.08, 3.14, 8.21], [-0.0, 3.11, 9.95], [-8.09, 1.55, 10.33], [-0.0, 9.34, 10.95], [-9.44, 2.34, 12.59], [-1.35, 2.34, 12.59], [-8.09, 0.0, 12.59], [-0.01, 0.02, 14.25], [-0.04, 3.09, 14.75], [-8.06, 1.49, 15.39], [-1.35, 3.81, 16.98], [-9.37, 3.87, 16.78], [0.0, 1.5, 16.9], [-8.39, 2.13, 18.83], [-2.53, 4.73, 19.35], [-2.69, 7.79, 6.76], [-9.41, 5.44, 8.21], [-1.36, 5.43, 8.2], [-10.78, 7.81, 8.21], [-2.7, 7.78, 9.95], [-10.79, 6.22, 10.33], [-2.7, 4.67, 10.95], [-1.35, 7.01, 12.59], [-4.05, 7.01, 12.59], [0.0, 4.67, 12.59], [-2.7, 4.69, 14.24], [-2.65, 7.82, 14.78], [-10.77, 6.26, 15.4], [-4.04, 8.73, 16.86], [-1.35, 8.54, 17.04], [-2.53, 6.18, 16.9], [-10.34, 5.42, 18.78], [-6.31, 0.46, 19.33], [-7.96, 9.28, 33.53], [-10.11, 2.73, 31.97], [-9.03, 8.33, 32.28], [-10.29, 0.68, 32.39], [-1.3, 2.91, 32.41], [-7.96, 9.27, 30.79], [-10.13, 2.75, 30.12], [-7.96, 9.28, 28.66], [-0.41, 1.81, 28.58], [-1.6, 3.44, 28.7], [-10.02, 0.18, 28.71], [-10.12, 2.74, 27.13], [-7.96, 9.28, 26.63], [-10.25, 2.6, 25.18], [-9.07, 8.23, 25.11], [-10.22, 0.55, 25.19], [-1.48, 2.92, 25.18], [-8.0, 9.28, 23.73], [-10.09, 2.88, 23.28], [-7.97, 9.33, 21.68], [-0.35, 2.04, 21.72], [-1.81, 3.25, 21.99], [-10.04, 0.33, 21.86], [-10.28, 2.95, 20.14], [-5.81, 1.8, 33.53], [-7.95, 4.6, 31.97], [-6.87, 0.86, 32.28], [-8.14, 2.55, 32.39], [-9.93, 4.78, 32.41], [-5.8, 1.8, 30.79], [-7.97, 4.62, 30.12], [-5.81, 1.81, 28.66], [-9.04, 3.68, 28.58], [-10.23, 5.3, 28.7], [-7.86, 2.05, 28.71], [-7.96, 4.61, 27.13], [-5.81, 1.8, 26.63], [-7.94, 4.63, 25.12], [-6.87, 0.99, 25.12], [-8.13, 2.6, 25.17], [-9.93, 4.81, 25.21], [-5.86, 1.84, 23.57], [-7.99, 4.64, 23.1], [-5.95, 1.7, 21.45], [-9.28, 3.79, 21.7], [-10.3, 5.54, 21.39], [-7.96, 2.16, 21.55], [-8.07, 4.57, 20.16], [-10.12, 7.41, 33.53], [-1.48, 0.86, 31.97], [-0.4, 6.46, 32.28], [-1.66, 8.15, 32.39], [-3.46, 1.04, 32.41], [-10.11, 7.4, 30.79], [-1.5, 0.88, 30.12], [-10.12, 7.41, 28.66], [-2.57, 9.28, 28.58], [-3.75, 1.57, 28.7], [-1.39, 7.65, 28.71], [-1.49, 0.87, 27.13], [-10.12, 7.41, 26.63], [-1.46, 0.88, 25.08], [-0.39, 6.52, 25.1], [-1.63, 8.07, 25.13], [-3.55, 1.09, 25.16], [-10.04, 7.4, 23.58], [-1.51, 0.83, 23.1], [-10.03, 7.67, 21.42], [-2.22, 9.02, 21.59], [-3.95, 1.86, 21.25], [-1.27, 7.41, 21.84], [-1.48, 0.94, 20.32], [-1.49, 5.54, 33.53], [-3.64, 8.34, 31.97], [-2.56, 4.59, 32.28], [-3.82, 6.29, 32.39], [-5.62, 8.51, 32.41], [-1.48, 5.53, 30.79], [-3.65, 8.35, 30.12], [-1.49, 5.54, 28.66], [-4.73, 7.41, 28.58], [-5.91, 9.04, 28.7], [-3.55, 5.78, 28.71], [-3.65, 8.35, 27.13], [-1.49, 5.54, 26.63], [-3.76, 8.27, 25.09], [-2.52, 4.65, 25.18], [-3.72, 6.17, 25.21], [-5.76, 8.7, 25.21], [-1.38, 5.34, 23.71], [-3.41, 8.59, 23.15], [-1.61, 5.37, 21.6], [-4.77, 7.46, 22.28], [-5.9, 9.03, 22.06], [-3.51, 5.93, 22.1], [-3.66, 8.34, 20.61], [-3.65, 3.67, 33.53], [-5.8, 6.47, 31.97], [-4.72, 2.73, 32.28], [-5.98, 4.42, 32.39], [-7.77, 6.65, 32.41], [-3.64, 3.67, 30.79], [-5.81, 6.48, 30.12], [-3.65, 3.68, 28.66], [-6.89, 5.54, 28.58], [-8.07, 7.17, 28.7], [-5.7, 3.91, 28.71], [-5.81, 6.48, 27.13], [-3.65, 3.67, 26.63], [-5.71, 6.59, 25.09], [-4.77, 2.64, 25.11], [-5.97, 4.37, 25.2], [-7.84, 6.66, 25.22], [-3.71, 3.78, 23.75], [-6.04, 6.25, 23.16], [-3.7, 3.81, 21.75], [-7.0, 5.42, 21.5], [-8.04, 7.16, 21.56], [-5.72, 3.83, 21.44], [-5.69, 6.51, 20.68]], "largest_force_eV_per_A": 0.078}, "notes_on_the_results": {"warnings": ["The joined cell has rearranged, moving an atom of Rh in LaRh₂ by 3.3 Å, and another search could end elsewhere.", "Alone, the slab of LaRh₂ has rearranged, moving an atom of Rh by 3.1 Å. Its bare levels are that slab's, and the work is measured against it.", "Alone, the slab of TaO₂ has rearranged, moving an atom of O by 1.3 Å. Its bare levels are that slab's, and the work is measured against it."]}, "run_times": ["structure search with the learned potential PET-MAD and D3 (192 atoms): 386 s on 16 vCPUs (Intel Xeon).", "r²SCAN+rVV10 relaxation of a slab in our DFT code, 4 runs (72 to 192 atoms): 683 to 3,861 s each on 16 vCPUs (AMD EPYC).", "r²SCAN+rVV10 single point of a slab in our DFT code (192 atoms): 1,138 s on 60 vCPUs (Intel Xeon).", "r²SCAN+rVV10 single point of a slab in our DFT code, 2 runs (72 atoms): 456 to 572 s each on 16 vCPUs (AMD EPYC).", "r²SCAN+rVV10 relaxation of a slab in our DFT code, 2 runs (120 to 192 atoms): 404 to 837 s each on 16 vCPUs (AMD EPYC).", "r²SCAN+rVV10 single point of a slab in our DFT code (120 atoms): 123 s on 16 vCPUs (AMD EPYC).", "r²SCAN+rVV10 single point of a slab in our DFT code (192 atoms): 249 s on 60 vCPUs (Intel Xeon)."]}